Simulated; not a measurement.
{"formula": "BaFeIrO6", "space_group": "P312", "property": "magnetocrystalline anisotropy and orbital moments", "method": {"name": "r²SCAN with spin–orbit coupling, by second variation with a local stand-in for r²SCAN's exchange–correlation kernel in the spins' response", "program": "dft", "known_error": "On 20 ferromagnetic metals in our tests, given their measured structures and orders, it had the measured easy direction for 15 and the anisotropy constant within a factor of two for 10, but another order can reverse its sign."}, "notes": ["These values belong to the calculated collinear order, which may well not be the real one, and another order would have others.", "The finest k-mesh has 1,176 points, with 150 empty bands and a smearing of 0.1 eV.", "The remaining notes are on the crystal's structure and ground state.", "The magnetic orders were compared without spin–orbit coupling, which is strong on Ir, and can change which is lowest.", "r²SCAN+U can choose the wrong magnetic order, or give one to a crystal that really has none."], "caution": "The crystal's structure or ground state is in some doubt; see the notes after the results.", "values": {"anisotropy_constant_MJ_per_m3": null}, "structure": {"cell": {"a": 5.245, "c": 5.638}, "sites": [["Ba", "1a", 0, 0, 0], ["Fe", "1d", "1/3", "2/3", 0.5], ["Ir", "1f", "2/3", "1/3", 0.5], ["O", "6l", 0.4005, 0.0134, 0.6927]], "relaxed_in": "r²SCAN+U (U = 2.5 eV on Fe)", "starting_structure": "a calculated one from the Alexandria database"}, "ground_state": {"method": "r²SCAN+U", "program": "dft", "energy_above_hull_meV_per_atom": 63, "magnetic_order": "antiferromagnetic", "kind_of_order_is_decided_in_this_method": false}, "notes_on_the_results": {"notes": ["None of the figures below is given as a value, since it is an oxide or a halide that comes out as a metal, which is often false and then spoils the anisotropy.", "Spin–orbit coupling is added to the collinear state by second variation. In r²SCAN the spin moments within atomic spheres are Fe ±3.21; Ir ±0.95; O ±0.16, ±0.12 and ±0.07 μB. This calculation leaves out the U, so its moments and gap differ from the ground state's. The magnetic atoms are taken to be those of Fe and Ir.", "The easiest direction comes out as [−0.07 0 1]. Spins along [120] cost 1.91 meV per magnetic atom more, and along [1 0 0.06], the hardest, 8.16. The barrier between the first two is K = 4.57 MJ/m³, to within about 1.09 from the k-points and their smearing. The order has less symmetry than the crystal, and these directions are for one of its domains.", "Orbital moments within atomic spheres, in second variation, with the spins along [−0.07 0 1] and then along [120], and positive where parallel to the atom's spin: Fe 0.029 and 0.008; Ir −0.090 and −0.044; O 0.010 and 0.005 μB.", "In the calculated order, spins are opposed in all of the Fe–Ir pairs at 3.03 Å. The real crystal's pattern can be another.", "The remaining notes are on the crystal's structure and ground state.", "The magnetic order is undecided, since the lowest states are too close to rank with confidence.", "A distortion to a lower symmetry strains the crystal by up to 2.0% and shifts atoms by up to 0.07 Å, which is averaged out in the structure that is given.", "The crystal comes out as a metal with its U, which suits insulators: a U favours moments, and an order of charges or orbitals that would open a gap can be missed."]}, "run_times": {"this_property": ["r²SCAN single point with force-theorem magnetic anisotropy, 2 runs (18 atoms, 147 k-points, spin-polarised): 1.9 min and 8.3 min (1,176-point k-mesh for the non-self-consistent bands) on 16 vCPUs (AMD EPYC).", "pymatgen, Ewald sums of magnetic dipoles: 1 s on 4 vCPUs (AMD EPYC).", "Together these used 2.7 vCPU-hours."]}}